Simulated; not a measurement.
{"step": "MoI4* → MoI3* + I*", "covered_by": "CO*, 12 in the cell, or 10.7 a nm²", "face": "Mo(110)", "about": "Part of a network of reactions for the thermal atomic layer deposition of Mo on itself. The slab was cut from the crystal at rev-vdW-DF2's lattice (a = 3.149 Å), and is 6.7 Å thick, with its lowest 50% of atoms held. In rev-vdW-DF2's tests of this slab with Cl, CO and an adatom, a finer k-mesh than the energies' moved an energy of adsorption by up to 0.03 eV (1.5%), a wider cell (where the site was the same) by 0.02 eV (0.8%), and more held layers by 0.02 eV (0.9%), where the percentages are of those energies' mean size. ", "method": "Plane-wave PAW DFT in our DFT code. rev-vdW-DF2 made the structures and vibrations, from starts that learned potentials proposed, and r²SCAN+rVV10, optB88-vdW and RPBE are single points on those structures. optB88-vdW is close kin to rev-vdW-DF2, so their agreement shows little. RPBE has no dispersion, so it binds large fragments too weakly, to the slab and to each other. A star marks what is adsorbed. Energies are electronic, with no zero-point energy unless they say so. PET-MAD ran with D3 dispersion. The slab is Mo64, with its lowest 32 atoms held, in a cell of 1.12 nm² by 25 Å, with a dipole correction. Its k-mesh is 2×2 shifted for structures and 3×3 for energies, which are extrapolated from a Gaussian smearing of 0.2 eV. Each energy had a search for lower electronic states. rev-vdW-DF2's also tested for a magnet, and the other methods have spin only where it found one. In a bond or a structure the slab's atoms are marked (s) and the layer's (l), and z is from the slab's highest atom under the layer alone. Atoms count as bonded within 1.22 times the sum of their covalent radii plus 0.1 Å, and hollows of different stacking aren't told apart. Wavenumbers are with the slab held still, so by the reduced mass the stretch of a bond to one of its atoms is too low, by up to about half where that atom is much the lighter. The layer is held still too, so the stretch of a heavy atom's bond to one of its light atoms can be several times too low. The layer's copies are spectators, and whatever the equation names is added to them. Every structure has that same count, which stay whole on the slab but are arranged anew, and its energy is taken against the layer alone, as its own search arranged it, which needn't be the lowest way. What is added can squeeze the spectators into the rest of a small cell, which can cost more than on a wide face at this coverage. Only a metal atom that is added, bare or in a complex, may bond to spectators, and not if one of its ligands is their like. Any other bond to one counts as another species, and so as another step. Whether such a layer would form, or last at a process's temperature, isn't tested here. Each reactant and product is at its lowest found, in a cell of its own with the whole layer. But MoI4* was sought by landing the free molecule, so a lower form may lie behind a barrier. A path may pass through such a form, and the values still count from the given one.", "the_layer_alone_in_rev-vdW-DF2": {"copies_by_their_bonds": {"C to 1 Mo": 8, "C to 3 Mo": 4}}, "search": "The learned potential PET-MAD began 18 scans and 40 guesses with the bonds half made, tried tops in 32 further arrangements of the spectators, and refined the lowest. DFT tried 3 of its lowest paths, and a lower one may exist. Moves between sites, of the spectators too, are taken to be faster than the step.", "known_errors": ["Against 15 barriers of small molecules on Ru, Rh, Ir and NiAl, derived from measurements (three are those of functionals that match molecular beams, one of them RPBE), the mean absolute error was 0.41 eV (46% of the mean size) in rev-vdW-DF2, 0.50 (55%) in r²SCAN+rVV10, 0.35 (39%) in optB88-vdW and 0.16 (18%) in RPBE. On average rev-vdW-DF2 put the 7 from the gas 0.56 eV (77%) too low, the 5 splittings on the surface 0.29 eV (31%) too low and the 3 recombinations 0.28 eV (22%) too high. In rev-vdW-DF2, 29 differences between them of over 0.2 eV (0.87 on average) were 58% off, and 86% had the right sign. So rev-vdW-DF2 missed our pass mark (0.2 eV and 25%, with differences under 50% off and 85% right in sign). RPBE met it. Trends between faces are barely tested. No measured case had a halogen, a precursor or a large ligand, or was on Mo or a silicide.", "In all 26 whole reactions that were checked against tabulated enthalpies (of metal halides, carbonyls and RuO₄), all four methods put the way from the gaseous precursor to the film too far uphill, by a mean 1.6 to 1.9 eV a molecule (47% to 57% of the mean size). Their spread doesn't show this error, and how it's shared among the steps is unknown.", "That check is of clean faces. Among spectators only two values were checked, water's binding among O on Ru and CO's barrier to burning among O on Rh (with 0.44 of a layer, against the measured 0.5), and the mean absolute error was 0.18 eV (20% of the mean size) in rev-vdW-DF2, 0.33 (37%) in r²SCAN+rVV10, 0.18 (21%) in optB88-vdW and 0.27 (30%) in RPBE. These are too few for a pass.", "A lower arrangement may exist. A fragment that is no step's reactant has seldom had such a start.", "Of 161 random states and tops on covered faces, a search twice as long from another seed found one lower by over 0.1 eV for 29 (18%), by 1.12 eV at most, and only a higher one for 25. It found one for 1 of the 2 that had none.", "In 14 random cases with no spin in the narrower cells, VASP's r²SCAN+rVV10 gave the saddles' heights over their two ends within 0.008 eV of this program's on average (1.0% of their mean size), and 0.04 eV at worst."], "outcome": "The top is a saddle that was converged on DFT's forces, with a negative curvature along its mode. DFT relaxations from its two sides gave the structures before and after it. Those could stop at 0.05 eV/Å, so either may be a shelf and no true minimum. The Mo–I distance is already 3.62 Å in the minimum before this saddle, which is past what counts as a bond. ", "in_rev-vdW-DF2": {"apart": {"MoI4*": "I to 3 Mo; Mo to a spectator's O (×2)", "I*": "I to 4 Mo"}, "along_the_path": {"before": {"eV_against_the_top_on_the_structures_mesh": -0.12, "parting_Mo1–I3_Å": 3.62, "bonded": "I to 3 Mo; Mo to a spectator's O (×2)"}, "top": {"eV_against_the_top_on_the_structures_mesh": 0.0, "parting_Mo1–I3_Å": 3.7, "bonded": "I to 3 Mo; Mo to a spectator's O (×2)"}, "after": {"eV_against_the_top_on_the_structures_mesh": -0.01, "parting_Mo1–I3_Å": 3.72, "bonded": "I to 3 Mo; Mo to a spectator's O (×2)"}}, "at_the_top": {"bonds_to_the_slab_Å": {"I3–Mo(s)": [2.82, 2.83, 2.83]}, "own_bonds_Å": {"Mo1–I2": 2.56, "Mo1–I4": 2.62, "Mo1–I5": 2.63}, "bader_charge_e": 0.87, "bader_charges_e": {"Mo1": 1.54, "I2": -0.06, "I3": -0.2, "I4": -0.2, "I5": -0.2}, "work_function_eV": {"the_layer_alone": 6.63, "with_it": 5.55}, "moment_of_the_cell_μB": 0.54, "wavenumbers_cm-1": "20 29 43 57 58 69 75 91 96 98 129 140 230 253 273", "to_the_nearest_spectators_Å": ["Mo1–O(l) 1.95", "Mo1–O(l) 2.04", "I3–C(l) 3.11"], "structure_Å": "Mo1 0.00 0.00 4.20; I2 1.33 -1.85 5.36; I3 -2.29 2.20 2.29; I4 0.68 2.07 5.65; I5 -2.32 -0.30 5.40; Mo(s) -2.76 0.39 0.16; Mo(s) -3.75 3.07 0.03; Mo(s) -1.02 2.99 -0.09; O(l) -0.71 -0.88 2.62; O(l) 1.21 0.79 2.75; C(l) -4.80 3.91 1.64"}}, "notes": ["Where a top lies below the reactants or the products, the barrier is only the rise to the higher of those.", "In RPBE the reactant lies above the free molecule at this structure, so barriers and rates from that state mean little there."], "doubts": ["The barrier to getting through the layer from the gas has no estimate here, and may be what limits this step.", "Some of these results are doubtful; see the notes after them."], "notes_on_the_results": {"doubts": ["In rev-vdW-DF2 3 of 6 starts of MoI4* didn't stay as they were. The lowest of those became MoI3* + I*, 0.24 eV below the given state, which may be short-lived.", "On PET-MAD 9 of 56 starts of MoI4* broke up, so it may split where it reaches the slab, as most of those starts put it in a ready hole in the layer. Its state is only the lowest that stayed whole.", "In MoI4* one Mo–I bond is 3.25 Å, against another's 2.58, so that ligand has nearly left.", "On a rigid slab the saddle has no imaginary mode, so its lowest one is left out of the rates."]}, "run_times": ["a search for a fragment's layers with the learned potential PET-MAD (104 atoms): 2,762 s on 16 vCPUs (AMD EPYC).", "anneals by molecular dynamics, and relaxations with a learned potential, and not DFT (88 atoms): 91 s on one shared H100.", "relaxations with a learned potential, and not DFT (88 atoms): 1 s on one shared H100.", "rev-vdW-DF2 relaxation of a slab in our DFT code, 4 runs (88 atoms): 81 to 189 s each on 16 vCPUs (AMD EPYC).", "rev-vdW-DF2 single point on a slab in our DFT code, with a search for lower electronic states, 4 runs (88 to 93 atoms): 43 to 470 s each on 16 vCPUs (AMD EPYC, Intel Xeon).", "a search for a fragment's poses with the learned potential PET-MAD (69 atoms): 410 s on 16 vCPUs (AMD EPYC).", "a search for a fragment's poses among spectators with the learned potential PET-MAD (93 atoms): 431 s on 16 vCPUs (Intel Xeon).", "a search for a step's saddles with the learned potential PET-MAD (93 atoms): 1,117 s on 16 vCPUs (AMD EPYC).", "rev-vdW-DF2 search for a saddle and its ends in our DFT code, with the learned potential PET-MAD choosing the steps, 3 runs (93 atoms): 1,120 to 4,588 s each on 16 vCPUs (Intel Xeon).", "r²SCAN+rVV10 single point on a slab in our DFT code, with a search for lower electronic states, 2 runs (88 to 93 atoms): 214 to 393 s each on 16 vCPUs (AMD EPYC).", "optB88-vdW single point on a slab in our DFT code, with a search for lower electronic states, 2 runs (88 to 93 atoms): 65 to 1,193 s each on 16 vCPUs (AMD EPYC, Intel Xeon).", "RPBE single point on a slab in our DFT code, with a search for lower electronic states, 2 runs (88 to 93 atoms): 53 to 620 s each on 16 vCPUs (AMD EPYC, Intel Xeon).", "rev-vdW-DF2 force constants of an adsorbate by finite differences in our DFT code (93 atoms): 2,565 s on 16 vCPUs (Intel Xeon)."]}